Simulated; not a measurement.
{"material": "amorphous Zn₅₇Sn₄₃ oxide", "nominal_atomic_percent": {"O": 58.85, "Sn": 17.7, "Zn": 23.46}, "how_its_cells_were_made": "The learned potential PET-MAD-S 1.6 cooled 6 melts of about 102 atoms (starting temperature 2900 to 3500 K) at 64 to 78 K/ps, with its pressure corrected to DFT's, to 45% of their starting temperature, and then to 300 K in a few ps. VASP, in r²SCAN+rVV10 without spin, then relaxed each glass's atoms and volume at 0 K. Springs kept the hot anions from pairing. So fast a quench leaves more disorder than a real glass has, and the composition may really crystallise or unmix.", "cell": "Number 2 of 6. One cell's values scatter about the glass's.", "atoms_in_the_cell": {"O": 60, "Sn": 18, "Zn": 24}, "structure": {"method": "A learned potential's quench, last relaxed in r²SCAN+rVV10 by our DFT code.", "cubic_cell_side_angstrom": 10.716, "positions_angstrom": {"O": [[9.38, 2.46, 1.58], [9.66, 5.89, 5.19], [5.73, 9.38, 3.6], [6.97, 7.53, 5.56], [5.14, 2.17, 5.74], [8.31, 7.66, 0.21], [1.24, 7.37, 4.01], [2.04, 5.47, 5.87], [1.07, 4.6, 0.1], [10.02, 0.72, 4.19], [6.66, 4.15, 1.61], [5.47, 1.52, 8.6], [1.32, 2.27, 2.03], [5.04, 9.3, 9.35], [8.21, 5.43, 7.6], [9.29, 8.37, 3.36], [10.03, 8.61, 6.21], [4.02, 4.23, 3.7], [2.96, 0.4, 7.28], [0.25, 6.35, 8.01], [3.27, 6.14, 1.98], [9.49, 5.45, 2.14], [4.55, 7.29, 7.12], [3.51, 3.91, 7.84], [4.96, 10.01, 6.13], [10.28, 3.23, 6.21], [5.6, 6.47, 0.86], [4.42, 0.62, 0.84], [10.6, 0.49, 7.38], [2.97, 6.38, 9.44], [8.78, 5.25, 10.25], [2.04, 9.57, 9.68], [5.73, 4.92, 6.4], [8.02, 10.35, 9.35], [3.68, 8.84, 1.78], [4.01, 1.21, 3.38], [1.33, 10.31, 1.78], [7.06, 6.93, 2.82], [7.56, 3.98, 4.28], [9.34, 10.31, 1.23], [3.97, 3.69, 0.38], [6.42, 9.31, 1.15], [8.75, 2.49, 9.35], [6.82, 1.5, 0.74], [1.14, 2.74, 8.28], [1.18, 4.5, 3.3], [6.26, 6.74, 9.18], [2.1, 2.18, 5.25], [0.05, 0.64, 10.11], [10.32, 8.64, 9.17], [2.65, 9.83, 4.72], [7.03, 1.22, 3.52], [2.02, 8.02, 6.82], [0.65, 7.62, 0.91], [2.85, 1.63, 9.96], [5.88, 3.97, 9.33], [4.11, 7.2, 4.25], [7.98, 8.09, 8.12], [8.03, 10.47, 6.12], [7.5, 2.82, 6.86]], "Sn": [[9.32, 6.77, 9.08], [0.31, 9.48, 0.22], [2.62, 5.79, 3.85], [6.48, 6.64, 7.21], [9.18, 9.75, 7.69], [8.64, 4.28, 5.92], [1.57, 0.76, 8.68], [0.11, 3.93, 1.68], [5.15, 2.22, 10.44], [0.47, 6.95, 6.03], [6.82, 8.66, 9.9], [5.17, 7.72, 2.46], [8.71, 1.09, 10.7], [3.67, 8.46, 5.78], [5.64, 0.29, 2.4], [7.66, 5.83, 1.19], [3.62, 0.82, 5.33], [5.42, 3.21, 7.47]], "Zn": [[7.78, 4.08, 9.11], [6.66, 9.39, 5.29], [3.74, 9.5, 0.01], [1.73, 7.8, 8.74], [10.6, 0.89, 2.43], [4.71, 10.58, 8.03], [2.57, 2.84, 3.41], [8.15, 8.89, 1.94], [10.55, 7.04, 2.61], [2.17, 9.06, 3.0], [9.59, 9.71, 4.69], [2.05, 6.27, 0.48], [2.34, 3.58, 9.71], [4.73, 4.71, 1.83], [8.28, 6.93, 4.31], [4.77, 5.71, 9.95], [7.69, 2.83, 2.59], [9.97, 2.44, 7.97], [7.21, 1.46, 5.46], [5.66, 4.0, 4.63], [1.81, 3.6, 6.64], [0.28, 1.48, 5.56], [3.33, 5.82, 7.49], [2.5, 1.09, 1.1]]}}, "density": {"method": "The volume that VASP's r²SCAN+rVV10 gave after the learned potential's quench.", "known_error": "It was 4% from the measured density (root mean square) in 45 oxide glasses and dense films.", "g_per_cm3": 6.3}, "thermal_conductivity": {"method": "Calculated by the harmonic theory of Allen and Feldman, in r²SCAN+rVV10 without spin, by our plane-wave PAW DFT code. That relaxed the cell's atoms again at its volume, to 0.003 eV/Å, and found its force constants by perturbation theory, at 500 eV and Γ. They were interpolated to 4×4×4 wavevectors, with the long-ranged forces of the Born charges. A mode's diffusivity sums its couplings to the others by the heat flux, and we gave that sum's delta function a Gaussian's standard deviation of 0.99 meV, which is four spacings of the lower half of the modes. The modes have Bose–Einstein statistics, and the structure is frozen at every temperature. Anharmonicity, the long free paths of sound waves, any electrons' heat and a film's interfaces are left out.", "known_error": "It usually reads low, and it failed its check on films. For about 55 bulk oxide glasses at room temperature, it gave a median 0.8 of the measured value, and 0.65 to 1.1 for eight in ten. About a quarter of those were measured as diffusivities, which we multiplied by our own heat capacities. For 19 oxide and nitride films the median was 0.8 too, but that range was 0.5 to 1.6, and it predicted the changes between one laboratory's films no better than assuming none. In–Zn and In–Ga–Zn oxides read 0.45 to 0.75, and no oxide of Hf or Zr could be checked. Other temperatures are nearly unchecked, and the cold values can be much lower still, as Si₃N₄'s was at 100 K.", "at_300_k_w_per_m_k": 0.819, "along_x_y_and_z_at_300_k_w_per_m_k": [0.78, 0.854, 0.823], "by_temperature_w_per_m_k": {"100 K": 0.464, "150 K": 0.606, "200 K": 0.703, "250 K": 0.771, "300 K": 0.819, "400 K": 0.877, "500 K": 0.908, "600 K": 0.927}}, "dielectric_response": {"method": "Perturbation theory in r²SCAN+rVV10 by our DFT code, on a shifted 2×2×2 mesh, with the ions' part from the harmonic modes at Γ. One soft mode can dominate that part in a cell.", "known_error": "These weren't themselves checked against measurements. In 356 oxide cells both constants were a median 2% above those of a method in VASP, whose static constant erred by about 25% against measured oxides. That one was 1.6 to 1.8 times too high for five of nine films with much La or Zr, and only 0.4 to 0.6 of the four highest measured constants, those of Nb₂O₅, SrTa₂O₆, LaLuO₃ and a bismuth borate.", "electronic_dielectric_constant": 4.35, "static_dielectric_constant": 16.2, "mean_born_charges_e": {"O": -2.09, "Sn": 4.04, "Zn": 2.19}}, "run_times": ["r²SCAN+rVV10 relaxation, perturbation theory with a field and Allen–Feldman sums in our DFT code (102 atoms): 639 s on 16 vCPUs (AMD EPYC)."]}